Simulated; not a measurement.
{"formula": "AgZnF6", "space_group": "P-31c", "property": "band gap and magnetic moments under pressure", "method": {"name": "r²SCAN, from cells of slightly less and more volume with the shape and atoms relaxed, at 0 K", "program": "dft", "known_error": "In our tests of r²SCAN on nine mostly stiff crystals without moments, the gap's dE/d ln V was on average 1.0 eV from the measured one and its dE/dP 7 meV per GPa, though a soft crystal's error per GPa can be many times that, and those tests say nothing of a magnet's slopes."}, "notes": ["The remaining notes are on the crystal's structure and ground state.", "r²SCAN can choose the wrong magnetic order, or give one to a crystal that really has none."], "caution": "Some of these results are doubtful; see the notes after them.", "values": {"gap_slope_with_pressure_meV_per_GPa": -0.1, "gap_slope_with_log_volume_eV": 0.0, "least_direct_gap_slope_with_log_volume_eV": 0.03, "log_moment_slope_with_log_volume": -0.22, "hydrostatic_bulk_modulus_GPa": 40.5}, "structure": {"cell": {"a": 4.95, "c": 9.388}, "sites": [["Ag", "2b", 0, 0, 0], ["Zn", "2c", "1/3", "2/3", 0.25], ["F", "12i", 0.0171, 0.3345, 0.1249]], "relaxed_in": "r²SCAN", "starting_structure": "a calculated one from the Alexandria database"}, "ground_state": {"method": "r²SCAN", "program": "dft", "energy_above_hull_meV_per_atom": 7, "band_gap_eV": 0.35, "magnetic_order": "antiferromagnetic"}, "notes_on_the_results": {"notes": ["With 1% less and more volume (steps of 0.01 in ln V), and the shape and atoms relaxed, in the same magnetic order, the pressure changes by +0.41 and −0.40 GPa, which is a bulk modulus of 40.5 GPa. Each 1% of volume changes a by 0.46% and c by 0.09%.", "The r²SCAN gap changes by 0 meV when squeezed and by 0 meV when stretched, so dE/d ln V is 0.00 eV and dE/dP is −0.1 meV per GPa.", "The least direct gap changes by 0 meV when squeezed and by 0 meV when stretched, so its dE/d ln V is 0.03 eV and its dE/dP is −0.7 meV per GPa.", "The integral of the spin density's size, which is 0.13 μB per atom, changes by +0.22% when squeezed and by −0.22% when stretched, so d ln m/d ln V is −0.22.", "A slope of under 1 eV in the volume is within the method's error, so even its sign is unsure.", "The remaining notes are on the crystal's structure and ground state.", "In its magnetic order, a distortion strains the crystal by up to 1.2% and shifts atoms by up to 0.09 Å, which is averaged out in the structure that is given.", "Without a U, the gap in r²SCAN of a compound with moments on an open d shell can be several times too narrow."]}, "run_times": {"this_property": ["r²SCAN relaxation in a fixed cell, 7 runs (32 atoms, 96 k-points, spin-polarised): from 26 s (1 step) to 70 s (7 steps) on 16 vCPUs (AMD EPYC), summing to 5.5 min.", "r²SCAN single point with band energies, 3 runs (32 atoms, 96 k-points, bands at 60 k-points, spin-polarised): 37 to 41 s each on 16 vCPUs (AMD EPYC), summing to 1.9 min.", "Together these used 2.0 vCPU-hours."]}}